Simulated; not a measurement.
{"property": "adsorption energy", "adsorbate": "N2H4", "adsorbate_name": "hydrazine", "adsorbate_formula": "H4N2", "surface": "TiN(111), with a full layer of O in the places of the next N, and H on one O in three", "series": ["Adsorption of N2H4 on the metals, nitrides and oxides that meet in selective deposition, changing the surface", "Adsorption of N2H4 on TiN(111), changing how the surface is ended"], "definition": "The energy of the slab with one adsorbate, less those of the relaxed clean slab and the free adsorbate, so that a negative one means binding. It has no zero-point, thermal or spin–orbit term.", "method": "Plane-wave PAW DFT, with a dipole correction and Gaussian smearing of 0.2 eV, extrapolated to none. r²SCAN+rVV10 relaxed the slabs at a cutoff of 570 eV with a shifted 2×2 mesh, and their energies are single points with a shifted 3×3 mesh. rev-vdW-DF2 and vdW-DF2 each relaxed the lowest structure and its references again, with no search of its own (so a looser form may be lower in it) and with the slab scaled to its own lattice, at 510 eV (570 for vdW-DF2). The free adsorbate is in a box, at Γ with 0.01 eV of smearing. The DFT code's cutoffs are the middle of a smooth edge, and its single points have its search for lower electronic states. The slab's runs have no spin.", "slab": "The slab was cut from the bulk crystal, with 7 atomic layers, of which 4 are Ti. The lowest 3 are held at the bulk's places. A held layer of O covers its back. Its cell has 48 Ti, 36 N, 24 O and 4 H, and one adsorbate on one side, which is 1.08 per nm².", "search": "The learned potential PET-MAD with D3 and another learned potential proposed poses from 208 starts and 48 further moves. DFT took a few steps in 12 trials, and went on to relax 7. The search was for the whole molecule, and didn't look for its reactions, whose products may lie much lower. Starts were put in contact, so a barrier may lie between the gas and a structure here.", "known_errors": "This sort of face wasn't checked against measurements. On others r²SCAN+rVV10 mostly bound small adsorbates too strongly, with mean errors of 23% for atoms, radicals and CO on bare metals, 31% for other molecules there and 41% on bare conducting compounds. Against the RPA on its own structures, on Cu, Ru, Mo and TiN, r²SCAN+rVV10 bound molecules more strongly by 0.42 eV on average (44%, in 38 cases), and atoms and radicals by 0.45 eV (12%, in 17). rev-vdW-DF2 did so by 21% and 13%. In 70 random cases, two searches that were at least as thorough as this one differed by over 0.05 eV in five (by up to 1.2 eV, or about 50%), and in a sixth only one of them found a minimum with the molecule whole. So a lower structure is missed in a few per cent or more. In 25 cases, 1.3 to 2 times the area moved the energy by 0.02 eV on average (1%), and 0.19 at most. On ten metallic faces two more held layers moved CO's and O's energies by 0.06 eV on average (2%), and by 0.13 at most.", "notes": ["The full, ordered layer is an idealised ending."], "adsorption_energy_eV": {"r²SCAN+rVV10": -0.89, "rev-vdW-DF2": -0.85, "vdW-DF2": -0.72}, "agreement": "The 3 functionals agree on the sign. They span 0.17 eV, or 19% of r²SCAN+rVV10's value.", "lower_product_from_another_start": {"about": "So in r²SCAN+rVV10 the whole adsorbate is at best metastable. The barrier to this wasn't calculated and may be high, and other products may lie lower.", "binding": "It has become H5N2 (with H from the slab, with no bond to the surface). Within the slab 1 O–H bond opened.", "energy_from_the_same_zero_eV": {"r²SCAN+rVV10": -0.96, "rev-vdW-DF2": -0.93, "vdW-DF2": -0.72}}, "log10_of_the_desorption_rate_per_s": {"about": "Only an estimate, which takes the binding energy for the barrier. Its prefactor of 1e15 per second is assumed, and could be off by two or three powers of ten. Each 0.1 eV of error in the energy is about another, and r²SCAN+rVV10 mostly binds too strongly, so the true rate is probably higher, and may lie outside the range. A reaction may come first.", "150 °C": {"r²SCAN+rVV10": 4, "range_over_the_functionals": [4, 6]}, "300 °C": {"r²SCAN+rVV10": 7, "range_over_the_functionals": [7, 9]}}, "in_r²SCAN+rVV10": {"geometry": {"about": "A bond here is a distance within 0.4 Å of the sum of two covalent radii, or 0.3 Å with H.", "binding": "No atom of it is within bonding distance of the surface. It donates 1 hydrogen bond and accepts 1 hydrogen bond.", "hydrogen_bonds_ang": [{"surface O–H···N": 1.46}, {"adsorbate N–H···O": 2.07}], "height_of_its_lowest_N_over_the_outermost_O_ang": 2.3, "its_most_changed_bonds_free_and_adsorbed_ang": {"N–H": [[1.011, 1.021], [1.015, 1.02], [1.011, 1.012], [1.015, 1.015]], "N–N": [[1.434, 1.437]]}, "largest_move_in_the_slab_but_for_H_ang": {"O": 0.04}, "shortest_distance_to_its_periodic_images_ang": 7.97}, "parts_of_the_energy_eV": {"straining_the_slab": 0.35, "straining_the_adsorbate": 0.01, "joining_the_two_in_those_shapes": -1.25}, "rVV10's_term_within_the_whole_eV": -0.19, "bader_charges_e": {"net_on_the_adsorbate's_atoms": 0.11, "at_its_closest_bonds_before_and_after": {"surface H (which had bonds to 1 O)": [0.61, 0.62], "adsorbate N (which had bonds to 2 H and 1 N)": [-0.69, -0.74], "adsorbate H (which had bonds to 1 N)": [0.36, 0.42], "surface O (which had bonds to 3 Ti)": [-1.23, -1.25]}}, "dipole_of_the_free_adsorbate_debye": 1.91, "work_function_clean_and_covered_eV": [3.53, 3.14], "d_band_centre_of_the_clean_site_from_the_fermi_level_eV": {"Ti": 0.75}, "vibrations": {"about": "Harmonic and unscaled. The slab is fixed. Modes against the surface are rough, and those under 100 cm⁻¹ aren't listed.", "free_per_cm": [3555, 3549, 3451, 3439, 1686, 1671, 1332, 1302, 1119, 990, 799, 427], "adsorbed_per_cm": [3549, 3496, 3404, 3382, 1705, 1632, 1384, 1298, 1134, 1101, 917, 642, 339, 312, 181, 132, 101], "change_of_zero_point_energy_on_adsorption_eV": 0.09}, "other_relaxed_structures": [{"binding": "No atom of it is within bonding distance of the surface. It donates 2 hydrogen bonds and accepts 1 hydrogen bond.", "energy_from_the_same_zero_eV": -0.87}], "structure": {"about": "In Å, from the slab's nearest atom, with z along the outward normal.", "cell_ang": [[10.347, 0.0, 0.0], [-5.174, 8.961, 0.0], [0.0, 0.0, 27.0]], "adsorbate": ["N 0.27 1.65 1.67", "N 0.70 0.35 1.23", "H 1.06 2.15 2.06", "H -0.01 2.15 0.83", "H 0.61 -0.30 2.00", "H 1.66 0.35 0.89"], "nearest_atoms_of_the_slab": ["H 0.00 0.00 0.00", "O -0.28 2.88 -1.09", "O 2.29 1.38 -1.08", "O -0.29 -0.10 -1.03", "O 2.29 -1.59 -1.09", "Ti 0.60 1.44 -2.15", "H 2.32 4.41 -0.03", "Ti 3.08 -0.10 -2.13", "H 4.93 -0.12 -0.03", "O -2.87 1.39 -1.10", "Ti -1.97 2.82 -2.13", "O 2.30 4.38 -0.99", "H -2.88 4.36 -0.03", "Ti 0.49 4.38 -2.12", "Ti 0.60 -1.65 -2.12", "O 4.89 -0.11 -0.99"]}}, "as_the_other_functionals_relaxed_it": {"rev-vdW-DF2": {"lattice_longer_by_percent": 0.1, "distance_from_its_N_to_Ti_ang": 3.57}, "vdW-DF2": {"lattice_longer_by_percent": 2.5, "distance_from_its_H_to_Ti_ang": 3.33}}, "orbital_levels_from_the_vacuum_eV": {"about": "An empty level within 1.2 eV of the vacuum is left out.", "r²SCAN+rVV10": {"free_adsorbate": {"highest_filled": -6.03}}}, "runs_below": "They are those on the slab with its adsorbate, and any that ran out of memory. The references' had like inputs, and are left out with their warnings. The first steps were stopped after six on purpose, which the DFT code can call a failure.", "run_times": ["relaxations with a learned potential, and not DFT (118 atoms): 20 s on one shared H100.", "search for poses with the learned potential PET-MAD-S 1.6.0 and D3 (118 atoms): 1,047 s on 16 vCPUs (AMD EPYC).", "r²SCAN+rVV10 first steps from several poses in the DFT code, 4 runs (118 atoms): 274 to 715 s each on 8 vCPUs (AMD EPYC, Intel Xeon).", "r²SCAN+rVV10 relaxation, 7 runs (118 atoms): 55 to 883 s each on 8 vCPUs (AMD EPYC, Intel Xeon).", "r²SCAN+rVV10 forces at displaced structures, for vibrations, in the DFT code (118 atoms): 1,930 s on 8 vCPUs (AMD EPYC).", "r²SCAN+rVV10 single point, 4 runs (118 atoms): 338 to 1,057 s each on 8 vCPUs (AMD EPYC, Intel Xeon).", "rev-vdW-DF2 relaxation, 2 runs (118 atoms): 159 to 191 s each on 8 vCPUs (AMD EPYC, Intel Xeon).", "rev-vdW-DF2 single point, 2 runs (118 atoms): 91 to 105 s each on 8 vCPUs (AMD EPYC).", "vdW-DF2 relaxation, 2 runs (118 atoms): 308 to 409 s each on 8 vCPUs (AMD EPYC, Intel Xeon).", "vdW-DF2 single point, 2 runs (118 atoms): 98 to 187 s each on 8 vCPUs (AMD EPYC, Intel Xeon)."]}